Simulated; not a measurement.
{"formula": "Sn2TeS", "space_group": "R-3m", "property": "optical response and colour of a metal", "method": {"name": "r²SCAN+rVV10", "program": "dft", "known_error": "In our tests on 21 metals, its reflectance near 633 nm missed the measured one by 4 percentage points in the median, but by 19 to 28 in copper, TiN and AuAl₂, and in an earlier test by 38 in VN."}, "notes": ["The spectrum is that of independent particles, without local fields or spin–orbit coupling. The free electrons' damping isn't calculated, but taken as 0.1 eV. The transitions between bands are smeared by 0.1 eV, and their lifetimes, which would smooth peaks and dips, are left out.", "A reflectance is a flat surface's at normal incidence, and the colour is that of its mirror reflection in daylight. They and ε are means over polarisations. The film is free-standing and has that mean ε, and the sunlight is AM1.5G. The sphere is far smaller than the wavelength, and a value for a range is a mean over photon energy. The dip is the lowest clear local minimum from 390 to 750 nm, and its place is only rough.", "The remaining notes are on the crystal's structure and ground state.", "The ground state's two gaps alone don't show whether spin–orbit coupling has inverted the bands."], "caution": "Some of these results are doubtful; see the notes after them.", "values": {"unscreened_plasma_energy_of_free_electrons_eV": null, "polarisation_of_plasmon_and_onset": "none, as they are those of the mean ε", "lowest_plasmon_eV": null, "interband_onset_eV": null, "reflectance_percent": {"450 nm": 66, "550 nm": 69, "633 nm": 67, "650 nm": 66}, "permittivity_at_633_nm": {"ε1": 7.4, "ε2": 55}, "dip_in_reflectance": {"wavelength_nm": 490, "reflectance_percent": 62}, "interband_ε2": {"0.5 eV": 11, "0.75 eV": 14, "1 eV": 25, "1.25 eV": 29, "1.5 eV": 37, "2 eV": 54, "3 eV": 20, "5 eV": 4.3}, "colour_CIELAB": {"L*": 86, "a*": 1, "b*": 2, "C*": 2}, "sunlight_absorbed_by_an_opaque_piece_percent": 38, "daylight_through_a_10_nm_film_percent": 10, "width_of_hyperbolic_range_eV": 0.0, "absorption_of_a_small_sphere_in_water_um2_per_um3": {"400 to 700 nm": 8.3, "700 to 1350 nm": 1.8}, "mean_interband_ε2_from_800_to_2500_nm": 23}, "structure": {"cell": {"a": 4.293, "c": 20.827}, "sites": [["Sn", "6c", 0, 0, 0.2411], ["Te", "3a", 0, 0, 0], ["S", "3b", 0, 0, 0.5]], "relaxed_in": "r²SCAN+rVV10", "starting_structure": "a calculated one from the Alexandria database"}, "ground_state": {"method": "r²SCAN+rVV10", "program": "dft", "energy_above_hull_meV_per_atom": 70, "magnetic_order": "none"}, "notes_on_the_results": {"notes": ["In this method it is a semimetal, whose few free carriers depend on how the Fermi level is smeared. Their plasma energy comes out about 0.4 eV (0.4 across c and 0.5 along c), which is too rough to count as a value, and the plasmon gets none either.", "Up to 8 eV, the mean ε₂ of the transitions between bands has local peaks of 55 at 1.9 eV and 4.6 at 7.5 eV. It is already over 1 at 0.3 eV, the lowest energy that is looked at, so no onset is given.", "The absorption of a small sphere of it in water has no strong, clear peak between 0.5 and 5 eV, but rises to 124 μm² per μm³ by 5 eV. The sphere's plasmon needs ε₁ near −3.5 and a small ε₂.", "From 6.65 eV to 6.71 eV, ε₁ is negative for one polarisation and positive for another. But to count as hyperbolic it has to be larger in size than ε₂ in both, and no such range is 0.05 eV wide. Within that stretch it comes nearest at 6.68 eV, where ε is −1.1 + 3.0i across c and 0.06 + 3.7i along c.", "The remaining notes are on the crystal's structure and ground state.", "The ground state's bands, in r²SCAN+rVV10, touch or overlap only slightly, and that functional can close a real gap."]}, "run_times": {"this_property": ["r²SCAN+rVV10 single point with independent-particle optics (4 atoms, 256 k-points, 56 bands, k·p interpolation between the k-points): 24 s on 4 vCPUs (AMD EPYC)."]}}